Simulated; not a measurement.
{"formula": "ThWO4(TeO3)", "space_group": "P2_1/c", "property": "refractive index and optical absorption", "method": {"name": "r²SCAN by independent particles, moved to HSE06's gap, without excitons, local fields, phonons or spin–orbit coupling", "program": "dft", "known_error": "In our tests on 54 crystals with direct gaps over 1.2 eV, it missed the refractive index measured below the gap by 3% on average, while Abbe numbers were about a quarter too high, and absorption near the edge was often only half the measured."}, "notes": ["If p, d or f levels of W and Te form a band edge, spin–orbit coupling mixes them, which can brighten a weak or forbidden transition, though not one that parity forbids, and can shrink the spread between polarisations.", "The onsets share the error of HSE06's gap. In our tests on 35 oxides of early transition metals to which it gave over 4 eV, HSE06's gap was always wider than the measured one, mostly an edge of absorption, by 1.0 eV on average.", "The remaining notes are on the crystal's structure and ground state.", "In a wide-gap oxide of Ti, V, Nb, Ta, Mo or W, the gap in r²SCAN is typically 0 to 15% below the measured edge of absorption, by our tests."], "caution": "Some of these results are doubtful; see the notes after them.", "values": {"refractive_index_at_long_wavelengths": 2.15, "electronic_permittivity": 4.64, "refractive_index_at_589_nm": 2.21, "refractive_index_at_589_nm_by_polarisation": {"at 6° from c": 2.15, "nearly perpendicular to the bc plane": 2.23, "along b": 2.25}, "birefringence_at_long_wavelengths": 0.084, "birefringence_at_589_nm": 0.093, "abbe_number": 29, "onset_of_direct_absorption_at_1_per_μm_eV": 4.85, "onset_above_band_gap_eV": 0.27, "onset_of_direct_absorption_at_10_per_μm_eV": 5.31, "direct_absorption_at_589_nm_per_μm": 0, "efficiency_of_an_ideal_solar_cell_0.5_μm_thick_by_direct_absorption_percent": 0.0}, "structure": {"cell": {"a": 4.129, "b": 8.567, "c": 15.392, "beta": 92.88}, "sites": [["Th", "4e", 0.0037, 0.1373, 0.2752], ["W", "4e", 0.1046, 0.151, 0.5548], ["Te", "4e", 0.4167, 0.575, 0.6074], ["O", "4e", 0.003, 0.0868, 0.4357], ["O", "4e", 0.0078, 0.096, 0.848], ["O", "4e", 0.0281, 0.1477, 0.0405], ["O", "4e", 0.0374, 0.1366, 0.6758], ["O", "4e", 0.4726, 0.6458, 0.9449], ["O", "4e", 0.4909, 0.7333, 0.1688], ["O", "4e", 0.4934, 0.0699, 0.1991]], "relaxed_in": "r²SCAN", "starting_structure": "a measured one from the Crystallography Open Database"}, "ground_state": {"method": "r²SCAN", "program": "dft", "energy_above_hull_meV_per_atom": 0, "magnetic_order": "none"}, "notes_on_the_results": {"notes": ["Every transition is moved up by 0.84 eV, which makes the least direct gap 4.57 eV, as in HSE06. That is also its band gap.", "The transition across r²SCAN's least direct gap, at Γ, is forbidden or nearly so: its Kane energy 2|p|²/m is under 0.01 eV. The first transition at that point whose mean Kane energy is 1 eV or more lies 1.07 eV higher.", "Some polarisation reaches 1 per μm at 4.76 eV, and at 5.07 eV all of them do, a spread of 0.31 eV. The first polarisation lies along b and the last at 35° from a, 90° apart.", "Up to 12 eV, the mean ε₂, smoothed by 0.1 eV, has peaks of 7.2 at 6.1 eV and 5.0 at 9.8 eV.", "Spin–orbit coupling, which is left out, narrows the least direct gap by 0.05 eV, and may move the onsets by as much."]}, "run_times": {"this_property": ["HSE06 single point with band energies (40 atoms, 18 k-points, bands at 7 k-points): 50 s on 16 vCPUs (AMD EPYC).", "r²SCAN single point with independent-particle optics (40 atoms, 36 k-points, 18-point k-mesh for the optics, 353 bands, k·p interpolation between the k-points): 89 s on 16 vCPUs (AMD EPYC).", "r²SCAN single point with independent-particle optics (40 atoms, 36 k-points, 1 k-point for the optics, 136 empty bands): 34 s on 16 vCPUs (AMD EPYC).", "Together these used 46 vCPU-minutes."]}}